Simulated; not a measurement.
{"formula": "Mn5Pd6Ga", "space_group": "Immm", "property": "magnetic ground state among collinear orders", "method": {"name": "r²SCAN", "program": "dft", "known_error": "On metals of V to Ni other than oxides and halides in our tests, it told rightly whether a magnet has a net moment or is an antiferromagnet in 82 of 96, made strong magnets' net moments 14% too large on average, and gave moments to 13 of 22 that have no magnetic order. Its competing phases and elements may have used any of our builds. Put on one zero, their energies agreed within 0.13 meV per atom in nine of ten, but about one magnetic run in fifty ended in another state."}, "notes": ["The moments are spins alone, and a site's is that within a sphere whose radius is about 0.4 of its atom's shortest bond.", "A label such as Mn1 counts that element's sites, in the structure's order.", "Plain r²SCAN's moments in the antiferromagnetic metals that we tested were about right where the measured ones are large, but 1 to 2 μB too high where those are about 2 μB or less. Plain r²SCAN also gives moments, small or large, to many metals that have no magnetic order.", "r²SCAN's large moments on Mn made several metals' volumes over 5% too large in our tests."], "caution": "Some of these results are doubtful; see the notes after them.", "structure": {"cell": {"a": 4.051, "b": 7.158, "c": 12.166}, "sites": [["Mn", "2a", 0, 0, 0], ["Mn", "4i", 0, 0, 0.3256], ["Mn", "4j", 0.5, 0, 0.1624], ["Pd", "4h", 0, 0.2385, 0.5], ["Pd", "8l", 0, 0.2553, 0.1657], ["Ga", "2d", 0.5, 0, 0.5]], "relaxed_in": "r²SCAN", "starting_structure": "a calculated one from the Alexandria database"}, "values": {"magnetic_order": "antiferromagnetic", "kind_of_order_is_decided_in_this_method": true, "net_moment_μB_per_formula_unit": 0.0, "site_moments_μB": {"Mn1": [4.12, -4.12], "Mn2": [4.11, -4.11], "Mn3": [4.16, -4.16], "Pd1": [0.08, -0.08], "Pd2": [0.04, -0.04], "Ga": [0.04, -0.04]}, "list_of_orders": [{"order": "the ground state's order (spins opposed in all of the Mn1–Mn3 pairs at 2.83 Å, all of the Mn2–Mn3 pairs at 2.84 Å and none at 3.58 Å)", "energy_meV_per_magnetic_atom": -124}, {"order": "spins opposed in all of the Mn1–Mn3 pairs at 2.83 Å, all of the Mn2–Mn3 pairs at 2.84 Å and all at 3.58 Å", "energy_meV_per_magnetic_atom": -108}, {"order": "spins opposed in none of the Mn1–Mn3 pairs at 2.83 Å, all of the Mn2–Mn3 pairs at 2.84 Å and none at 3.58 Å", "energy_meV_per_magnetic_atom": -63}, {"order": "parallel spins", "energy_meV_per_magnetic_atom": 0}]}, "ground_state": {"method": "r²SCAN", "program": "dft", "energy_above_hull_meV_per_atom": 19}, "notes_on_the_results": {"notes": ["By their coarse meshes of k-points, the list's energies can be several meV off.", "The crystal's relaxation moved far from the starting structure.", "Spins are opposed in all of the Mn1–Mn3 pairs at 2.83 Å and in all of the Mn2–Mn3 pairs at 2.84 Å. The spins form alternating (100) layers, 2.0 Å apart.", "This is the lowest state found from 40 collinear starts. The list's distances and energies, per Mn, are from rougher runs with fewer k-points, on one structure close to the final one. With the two compared states relaxed and with the full k-points, this state lies 105 meV per Mn below parallel spins. The list leaves out further states, from −61 up."]}}